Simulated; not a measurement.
{"formula": "Zr3RuIr2Ga3", "space_group": "P-62m", "property": "electric field gradients and quadrupole couplings", "method": {"name": "r²SCAN", "program": "dft", "known_error": "These runs use's own PAW data, which differ from the ground state's."}, "notes": ["The gradients are for atoms at rest. Vzz is the tensor's principal value of largest size. A coupling is the size of eQVzz/h, for the isotope's tabulated quadrupole moment Q (Stone, IAEA, INDC(NDS)-0833, 2021).", "Spin–orbit coupling is left out, which can move the gradients at and beside Ir. In our tests it moved some heavy elements' by next to nothing, and Bi's in Bi₂Se₃ by over half."], "caution": "Some of these results are doubtful; see the notes after them.", "structure": {"cell": {"a": 7.359, "c": 3.242}, "sites": [["Zr", "3f", 0.3873, 0, 0], ["Ru", "1a", 0, 0, 0], ["Ir", "2d", "1/3", "2/3", 0.5], ["Ga", "3g", 0.7239, 0, 0.5]], "relaxed_in": "r²SCAN", "starting_structure": "a calculated one from the Open Quantum Materials Database"}, "values": {"sites": {"Zr": {"Vzz_1e21_V_per_m2": -3.52, "asymmetry": 0.74, "isotope": "91Zr", "quadrupole_coupling_size_MHz": 15.0, "highest_NQR_line_MHz": 4.14}, "Ru": {"Vzz_1e21_V_per_m2": 16.2, "asymmetry": 0.0, "isotope": "101Ru", "quadrupole_coupling_size_MHz": 181, "highest_NQR_line_MHz": 54.2}, "Ir": {"Vzz_1e21_V_per_m2": 36.8, "asymmetry": 0.0, "Vzz_axis": "along c", "isotope": "191Ir", "quadrupole_coupling_size_MHz": 727, "highest_NQR_line_MHz": 363}, "Ga": {"Vzz_1e21_V_per_m2": 4.84, "asymmetry": 0.34, "isotope": "69Ga", "quadrupole_coupling_size_MHz": 20.0, "highest_NQR_line_MHz": 10.2}}}, "ground_state": {"method": "r²SCAN", "program": "dft", "energy_above_hull_meV_per_atom": 0, "magnetic_order": "none"}, "notes_on_the_results": {"notes": ["By Löwdin's projections in the DFT code, Ir's d orbitals hold 7.99 electrons, and dxy + dx²−y² − (dxz + dyz)/2 − dz² is +0.07, with z along the axis of Vzz. These counts move charge from anions to cations, so they compare only between sites with like neighbours, and to about 0.03 electron. A positive imbalance makes Vzz more positive, but uneven p orbitals, which aren't counted, often outweigh it.", "The gradient at Ir is less sure than the known error says.", "At Zr, Ru and Ga, a coarser mesh of k-points may change the gradient by up to a quarter, or by 0.04 × 10²¹ V/m² where it is small."]}, "run_times": {"this_property": ["r²SCAN single point with electric field gradients (9 atoms, 3,025 k-points): 2.0 min on 4 vCPUs (Intel Xeon).", "r²SCAN single point with electric field gradients on a coarser k-mesh as a check (9 atoms, 1,620 k-points): 90 s on 4 vCPUs (Intel Xeon).", "r²SCAN single point (9 atoms, 735 k-points): 24 s on 4 vCPUs (AMD EPYC).", "Together these used 15 vCPU-minutes."]}}